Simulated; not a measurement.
{"film": "amorphous In–Ga–Zn oxide (In:Ga:Zn = 5:1:6)", "defect": "one added H", "series": "Added H atoms in amorphous In–Ga–Zn oxide (In:Ga:Zn = 5:1:6), from site to site", "method": "Plane-wave PAW DFT in our DFT code, at the one k-point (¼, ¼, ¼) and at the film's own fixed lattice. r²SCAN found the structures, with the middle of a smooth cutoff at 330 eV in the searches and then at 540 eV. HSE06, DD-PBE0 and HISS are single points at those structures, at 510 eV. DD-PBE0 has 1/ε∞ = 0.256 of exact exchange, by the film's calculated ε∞, and HISS is a double range-separated hybrid. An even number of electrons was relaxed without spin, and then tested for a lower magnetic state in r²SCAN, but in the hybrids only at saddles with a narrow gap. \"HSE06, relaxed\" is no single point, but has each structure converged again in HSE06. At each charge DFT relaxed starting structures about the site, and for a full shell that stayed there a learned potential proposed more. The lowest form at the site was taken, which needn't be the lowest in the cell. Where hops were searched, it then settled, step by step, into any lower minimum that it reaches with its electrons kept, either over less than 0.2 eV or, if that minimum is no hop away, by a way no higher than its lowest hop. Values are for the settled form unless they say otherwise. H was searched throughout one sphere, of radius 3.5 Å about an O, so its forms lie at different places. At +1 it's a hydroxyl. At −1 it was searched as H⁻ on metal, and separately as a hydroxyl beside two electrons that metals trap within 4.2 Å of the H, and a level takes the lower of those in each method unless it says otherwise. That second search mostly began by drawing two metals together as the O between them made way. It had no learned potential, hops or settling, so how fast its form arises is unknown, and charge 0 wasn't started from it. A formation energy has the Fermi level at the conduction edge, counts O from ½O₂ and H from ½H₂ at rest, and has Kumagai and Oba's correction for a charge's images. A level (q/q′) is the Fermi level at which those charges tie. Levels are counted from the same method's conduction edge in the perfect cell, with its atoms at rest, so a negative one is in the gap and a positive one in the band. That edge is at Γ, from a 2×2×2 mesh. Electrons that spread over more than a quarter of the atoms are the band's, and give no value. Atoms' shares and charges, lengths and harmonic wavenumbers are r²SCAN's. A free energy adds the ideal gas and three modes for each atom that comes or goes, and no other change in the film's vibrations or edges. To see whether the glass itself had relaxed, each full shell's form was undone, with any missing O put back in the best of up to 25 holes. A form one hop away wasn't, and may include such a gain. It's the end of one of the lowest few hops, and others may end lower. In, Ga and Zn count as bonded to O within 2.65, 2.35 and 2.5 Å, and to H within 2.45, 2.2 and 2.25. A bond to O is broken or made if it passes that by 0.15 Å on both sides. Coordinates are in Å from the O, the vacant site, the H or the middle of two H.", "film's_making": "The film is modelled by 7 cubic, periodic and stoichiometric cells of 162 atoms, with no surface and no hydrogen of their own. A learned potential cooled each from a melt, at 10 K/ps from 1,900 to 700 K, at no pressure. 1 more of this film's cells was dropped for beginning to crystallise. r²SCAN relaxed the cells to zero pressure, though a cube keeps a shear stress of about 1 GPa, and aged them: it put a vacancy (neutral, and +2) or a proton at each O, or a hydride beside each metal atom, relaxed, undid that and relaxed again, and kept any form that was over 0.04 eV lower with no O–O or metal–metal bond. A wider search can still find lower ones. A sputtered or ALD film isn't made so, and its structure may differ.", "known_errors": "At 34 sites r²SCAN's search was repeated with twice the effort and another seed. Of their 60 forms, 49 kept their energy within 0.05 eV. Seven came out lower, by up to 0.4 eV (about 30% of r²SCAN's gap), and four higher, by up to 0.75. Forms in five compositions were relaxed again in cells eight times as large, in r²SCAN at the lower cutoff and with no new search. Some bare vacancies then gave their electrons to the band, and fell by 0.4 to 1.5 eV (30% of r²SCAN's gap or more), so the small cell can hold forms that a film wouldn't. They were all three neutral ones whose filled level lay within 0.3 eV of the conduction edge, three of 13 from there to 0.7, and seven of nine at +1 within 0.6, but none of 13 deeper forms. With electrons kept at the defect, 39 levels moved by 0.05 eV (root mean square; 4% of that gap), and 81 formation energies by 0.06, but 20 others, in which more than five atoms move over 0.5 Å, by 0.18 (15%). At the same structures, 16 r²SCAN levels differed in VASP by 0.04 eV, and 40 formation energies by 0.07 (root mean squares; 3 and 5% of the gap). From each method's conduction edge, 29 levels lay on average 0.57 eV higher in r²SCAN than in the RPA with G₀W₀'s edge, and 0.40 higher in HSE06 (19 and 14% of G₀W₀'s gap). DD-PBE0's and HISS's differed from the RPA's by 2 and 5% of it (root mean squares), though their gaps are 17% wider. Those tests were made before the hydroxyl was searched at −1. With about twice the starts its energy stayed within 0.05 eV at 17 of 24 sites, fell at six, by up to 0.3 eV (about 25% of r²SCAN's gap), and rose at one, by 0.4. A site then also starts from the whole cell's other minima, which lowered about one in eight, by a median of 0.3 eV and up to 1.2. Others may be missed by as much. In cells eight times as large, 20 forms with two electrons trapped beside one H were relaxed again too. Five of the nine whose filled level lay over r²SCAN's conduction edge or within 0.3 eV of it gave them to the band, but none of 11 deeper ones. With their electrons kept, their levels moved by 0.05 eV (root mean square; 3% of r²SCAN's gap). With the hydroxyl, 13 r²SCAN levels differed in VASP by 0.02 eV (2% of the gap), and 11 lay on average 0.57 eV over the RPA's, HSE06's 0.36 over, DD-PBE0's 0.04 under and HISS's 0.06 over (19, 12, 1 and 2% of G₀W₀'s gap). The correction for images puts its whole charge at the H, which by a model of two point charges lowers its level by about 0.02 eV.", "lab_check": "We found no measured thermodynamic level or formation energy of this defect in an amorphous film, so those and their trends with composition are unchecked. r²SCAN and HSE06 make H a shallow donor in crystalline ZnO, In₂O₃ and β-Ga₂O₃, as H or muonium is observed to be, while DD-PBE0 and HISS put its (+1/−1) level 0.3 eV under β-Ga₂O₃'s conduction edge. In dense amorphous InGaZnO₄ each method makes the lowest H⁺ stabler than the lowest H⁻ up to the conduction edge, in all eight cells, and in HSE06 no neutral atom was stable at any of 58 sites, as measured carriers and muons imply. A hydroxyl beside two trapped electrons, which was searched after that check, is stabler than the cell's lowest H⁺ at the edge in one of them in DD-PBE0 and HISS, and in none in r²SCAN or HSE06. With no bar set, H⁻'s filled level there (at the 50 or so sites where it stood out from the valence band) was on average 27% shallower in HSE06 than a measured state that grows with H but may be OH's, and 3 to 6% deeper in HISS and DD-PBE0. Five of hydrogen's harmonic wavenumbers in crystalline ZnO and In₂O₃ were 5.3% from measured ones in r²SCAN (root mean square, with the stretches' anharmonicity taken out), which just misses our bar of 5%. HSE06's gap of amorphous InGaZnO₄ is 21% under measured ones, and DD-PBE0's and HISS's are 8 to 9% over.", "cell": {"atoms": "In30 Ga6 Zn36 O90", "side_Å": 12.66, "film's_density_g/cm³": 6.14}, "site": "cell 1, site 137, an O that was chosen at random, apart from its cell's others", "cell's_gap_eV": {"r²SCAN": 1.02, "HSE06": 2.11, "DD-PBE0": 2.85, "HISS": 3.02, "HSE06, relaxed": 2.17}, "calculated_static_permittivity_in_the_correction": 13.6, "charges": [{"charge": "+1", "starting_structures": "55, of which 13 went to another place or bonding", "hydrogen_is": "a hydroxyl", "hydrogen": [{"nearest_O_Å": 0.991, "next_O_Å": 1.71, "between_those_O_Å": 2.68, "nearest_O's_metals": "Zn at 1.94 Å (4 O), Zn at 2.22 Å (5 O), In at 2.26 Å (6 O)", "Bader_charge_e": 0.6}], "from_the_chosen_site_Å": 2.39, "film's_change": {"furthest_move": "Zn by 0.48 Å", "bonds_broken": "1 Zn–O", "bonds_made": "1 Zn–O"}, "atoms_within_3.5_Å_xyz": "H 0.00 0.00 0.00; O -0.79 0.37 0.47; O 1.43 -0.78 -0.50; Zn 0.11 0.43 2.18; Zn 1.01 0.80 -1.86; O -0.42 -0.37 -2.34; Zn -2.08 -0.18 -1.26; O 0.54 2.48 -0.97; In 1.13 -2.37 0.93; In -1.50 2.48 0.05; Zn 0.84 -1.92 -2.14; O 0.59 -1.35 2.68; Zn 1.88 2.55 0.52; O 1.70 1.64 2.20; Zn 3.29 -0.26 -0.10; O -0.95 -3.24 0.67; O -3.13 1.40 -0.67", "H's_wavenumbers_cm⁻¹": [3176, 1154, 950], "formation_energy_eV": {"r²SCAN": -1.21, "HSE06": -1.06, "DD-PBE0": -0.74, "HISS": -0.73, "HSE06, relaxed": -1.04}, "of_which_the_images'_correction_in_r²SCAN_eV": 0.11, "to_add_for_a_free_energy_eV": {"for its H, against 0.05 bar of H₂": {"100 °C": 0.45, "250 °C": 0.57}}}, {"charge": "0", "searched_without": "any start from the hydroxyl beside trapped electrons, which with one electron may be a form too, and the lowest", "starting_structures": "2, of which 2 gave electrons to the conduction band", "no_form": "r²SCAN found none here, and the hybrids weren't tried."}, {"charge": "−1", "searched_as": "H⁻ on metal", "starting_structures": "45, of which 4 went to another place or bonding and 14 gave electrons to the conduction band", "hydrogen_is": "H on metal", "hydrogen": [{"nearest_O_Å": 2.334, "its_metals": "In at 1.86 Å (5 O), Zn at 1.87 Å (4 O)", "Bader_charge_e": -0.45}], "from_the_chosen_site_Å": 2.49, "film's_change": {"furthest_move": "O by 0.58 Å", "move_over_0.5_Å": "1 O"}, "atoms_within_3.5_Å_xyz": "H 0.00 0.00 0.00; In 1.48 -0.57 0.97; Zn -1.15 1.38 -0.53; O -0.51 -2.04 1.01; Zn 1.43 -0.15 -1.95; In -1.41 -1.84 -0.90; O 0.04 2.47 0.57; O 0.21 1.42 -2.09; O 2.36 0.86 -0.41; O -2.52 -0.04 -0.80; O 0.40 -1.88 -1.96; O 1.17 0.46 2.82; Ga -1.84 -1.40 2.15; Zn 1.58 2.48 -1.20; Zn 0.78 2.24 2.27; O 2.74 -1.85 -0.34; O -2.80 0.14 1.98", "H's_wavenumbers_cm⁻¹": [1406, 1003, 582], "highest_filled_Kohn–Sham_level_with_over_8%_on_H,_where_near_or_over_the_valence_edge_eV": {"r²SCAN": -0.5, "HSE06": -1.36, "DD-PBE0": -2.09, "HISS": -2.12, "HSE06, relaxed": -1.47}, "formation_energy_eV": {"r²SCAN": 1.96, "HSE06": 1.77, "DD-PBE0": 1.44, "HISS": 1.36, "HSE06, relaxed": 1.74}, "of_which_the_images'_correction_in_r²SCAN_eV": 0.1, "a_lower_form_one_hop_away": {"hop": "H moves among the metals", "barrier_in_r²SCAN_eV": 0.25, "formation_energy_eV": {"r²SCAN": 1.9, "HSE06": 1.81, "DD-PBE0": 1.49, "HISS": 1.53, "HSE06, relaxed": 1.72}}, "to_add_for_a_free_energy_eV": {"for its H, against 0.05 bar of H₂": {"100 °C": 0.3, "250 °C": 0.42}}}, {"charge": "−1", "searched_as": "a hydroxyl beside two trapped electrons", "starting_structures": "99, of which 75 gave electrons to the conduction band, 5 went to another place or bonding and 6 trapped their charge elsewhere in the film", "hydrogen_is": "a hydroxyl", "hydrogen": [{"nearest_O_Å": 1.002, "next_O_Å": 1.61, "between_those_O_Å": 2.56, "nearest_O's_metals": "Zn at 2.14 Å (4 O), In at 2.20 Å (6 O), In at 2.40 Å (6 O)", "Bader_charge_e": 0.59}], "trapped_electrons": {"of_the_highest_filled_level": "In with 3 O has 23% (and gains 0.67 e), Zn with 3 O has 19% (and gains 0.38 e)", "closest_of_those_metals": "In–Zn at 2.56 Å, against 2.97 in the perfect film"}, "from_the_chosen_site_Å": 1.72, "film's_change": {"furthest_move": "O by 1.63 Å", "move_over_0.5_Å": "5 O, 1 In and 1 Zn", "bonds_broken": "2 In–O and 3 Zn–O", "bonds_made": "4 In–O and 3 Zn–O"}, "atoms_within_3.5_Å_xyz": "H 0.00 0.00 0.00; O -0.26 -0.28 -0.93; O 0.39 1.08 1.14; In -0.21 2.11 -0.73; Zn 1.77 -0.46 1.52; Zn 1.69 -0.30 -1.81; O 0.52 -1.96 1.52; In -0.53 -2.42 -0.51; O -2.04 1.96 0.40; O 2.83 -0.43 -0.15; In -2.92 0.07 0.35; O 1.57 1.67 -1.96; Zn -1.19 1.37 2.46; O -2.29 -1.97 0.57; O 1.29 -2.76 -1.41; Zn 1.72 2.21 1.98; In -1.29 -1.99 2.53", "H's_wavenumbers_cm⁻¹": [2966, 1198, 982], "trapped_electrons'_Kohn–Sham_level_eV": {"r²SCAN": -0.32, "HSE06": -0.94, "DD-PBE0": -1.64, "HISS": -1.49, "HSE06, relaxed": -0.95}, "formation_energy_eV": {"r²SCAN": 1.08, "HSE06": 0.89, "DD-PBE0": 0.57, "HISS": 0.66, "HSE06, relaxed": 0.89}, "of_which_the_images'_correction_in_r²SCAN_eV": 0.1, "relaxed_at_+1,_in_r²SCAN_at_the_lower_cutoff": {"over_the_form_given_at_+1_eV": 1.37, "film's_furthest_atom_from_its_first_place_Å": 0.58}}], "level_(+1/−1)_from_the_conduction_edge_eV": {"r²SCAN": 1.15, "HSE06": 0.98, "DD-PBE0": 0.66, "HISS": 0.7, "HSE06, relaxed": 0.97}, "that_level_with_each_form_at_−1_eV": {"searched as H⁻ on metal": {"r²SCAN": 1.58, "HSE06": 1.42, "DD-PBE0": 1.09, "HISS": 1.04, "HSE06, relaxed": 1.39}, "searched as a hydroxyl beside two trapped electrons": {"r²SCAN": 1.15, "HSE06": 0.98, "DD-PBE0": 0.66, "HISS": 0.7, "HSE06, relaxed": 0.97}}, "that_level_with_the_lower_forms_one_hop_away_eV": {"r²SCAN": 1.15, "HSE06": 0.98, "DD-PBE0": 0.66, "HISS": 0.7, "HSE06, relaxed": 0.97}, "stable_charge_at_the_conduction_edge,_before_any_hop": {"r²SCAN": "+1", "HSE06": "+1", "DD-PBE0": "+1", "HISS": "+1", "HSE06, relaxed": "+1"}, "those_methods_agree_on_it": true, "notes": ["In the second form at −1, the film doesn't go back once the defect is undone, but in r²SCAN stays 0.07 eV over where it began."], "note_on_the_runs": "A run of rough relaxations has up to four, with the time of all and the steps of the longest.", "run_times": ["rough r²SCAN relaxations of a search, in our DFT code, 31 runs (162 to 163 atoms): 39 to 535 s each on 8 vCPUs (AMD EPYC).", "relaxations with a learned potential, and not DFT, 2 runs (163 atoms): 5 to 7 s each on one shared H100.", "r²SCAN relaxation and single point, in our DFT code, 4 runs (162 to 163 atoms): 195 to 624 s each on 8 vCPUs (AMD EPYC, Intel Xeon).", "single points in HSE06, DD-PBE0, HISS, with the search for lower states, in our DFT code, 3 runs (162 to 163 atoms): 40 to 50 s each on one H200.", "HSE06 relaxation and single point, in our DFT code, 3 runs (162 to 163 atoms): 20 to 21 s each on one H200.", "r²SCAN force constants by finite differences, in our DFT code, 3 runs (163 atoms): 261 to 942 s each on 8 vCPUs (AMD EPYC, Intel Xeon).", "the molecule H₂ in each method, in our DFT code (2 atoms): 73 s on one H200.", "rough r²SCAN relaxations of a search, in our DFT code, 27 runs (162 to 163 atoms): 149 to 3,389 s each on 4 vCPUs (AMD EPYC, Intel Xeon).", "single points in HSE06, DD-PBE0, HISS, with the search for lower states, in our DFT code (163 atoms): 50 s on one H100.", "HSE06 relaxation and single point, in our DFT code (163 atoms): 27 s on one H100.", "r²SCAN relaxation and single point, in our DFT code (162 atoms): 11 s on one H100.", "single points in r²SCAN, HSE06, DD-PBE0, HISS, with the search for lower states, in our DFT code (162 atoms): 117 s on one H200.", "single points in HSE06, with the search for lower states, in our DFT code (162 atoms): 35 s on one H200."]}